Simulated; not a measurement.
{"property": "core-level binding energies and their shifts (XPS)", "surface": "bare Pt(111)", "species": "What this step leaves on the surface.", "step": "Dissociative adsorption, on bare Pt(111): SiHMe₃ dissociates at its bond to H", "equation": "SiHMe₃ → SiMe₃* + H*", "notation": "A star marks what is bound to the surface. Me is methyl.", "molecules": ["SiHMe₃, trimethylsilane"], "structure_from": "r²SCAN+rVV10 in our DFT code relaxed it, after a search with a learned potential. In that functional the step's energy is -2.39 eV, where a negative one is downhill. That doesn't show that the step occurs, and the product may have lower forms.", "series": ["Core levels after a step on several surfaces: SiHMe₃ dissociates at its bond to H, changing the surface", "Core levels after a step on bare Pt(111): SiMe₃L dissociates at its bond to L, changing the ligand L", "Core levels after a step on bare Pt(111): a precursor of Si dissociates at its bond to H, changing the rest of the precursor"], "slab": "The slab was cut from the bulk crystal, with 4 atomic layers. The lowest 2 are held at the bulk's places. Here its cell has 64 Pt, Si, 10 H and 3 C in all, on 1.07 nm², which makes 0.94 of the added species per nm².", "definition": "A binding energy is the energy that takes one electron out of that atom's core shell, with the other electrons relaxed and the nuclei held, as in the main line of an X-ray photoelectron spectrum (XPS). It counts from the Fermi level. For a shift from a gas, the clean face's work function is added. A shift is this line less the other, so that a positive one is a higher binding energy. Its initial-state part is the change in the depth of the shell's Kohn–Sham level without a hole, and its final-state part is the rest, which is negative where the hole is better screened. Satellites, multiplets and vibrations are left out.", "method": "Plane-wave PAW DFT in VASP 6.6.1, in r²SCAN, RPBE and PBEsol, all on that one structure, with a cutoff of 450 eV, real-space projectors, Gaussian smearing of 0.15 eV, a Γ-centred 3×3 mesh, and the Coulomb kernel cut off across the vacuum. The PAW files are Pt, Si_GW, H and C. Each energy is the difference of two self-consistent total energies, with and without the hole (ΔSCF). The hole is spherical and has no spin, and the rest of the core is frozen. The runs have no spin. The electron goes to the Fermi level. Our own classical correction, for a charge and its mirror image with the calculated dipole, takes out the repulsion of the hole's periodic images. Charges are Bader's, from critic2, and count the hole's own. They're only a rough guide to a shift, since a hole makes its atom's basin swell, and the border between two atoms of one element moves easily. So a species' gain of Bader electrons overstates what the hole draws from the slab, most of all where its atom is bonded to the surface. A bond here is a distance within about 0.4 Å of the sum of two covalent radii. For H that is 0.3 Å, so a line's fragment may be named without an H that bridges to the surface.", "scale": "The calculation gives only differences, so each functional is made to match one measured line of each element, which no shift depends on: Si 2p3/2 at 107.1 eV in SiH4 gas (our estimate from the 107.3 eV that Ozaki et al., 2016 give for Si 2p, which we take for the doublet's centre); C 1s at 290.84 eV in CH4 gas (as given by Wang and Chong, 2025); Pt 4f7/2 at 71.07 eV from the Fermi level in platinum (as given by NIST Technical Note 1289).", "known_errors": "Our lab check was on faces of metals, clean and with atoms or small molecules. r²SCAN missed 19 measured shifts of the substrate's own top atoms by 0.07 eV on average, or 20% of their mean size (RPBE by 0.06 eV and PBEsol by 0.06 eV), and by 0.1 at most, and had the right sign in 15 of the 15 of 0.2 eV or more. It missed 34 binding energies by 0.20 eV on average, or 0.05% (RPBE by 0.26 eV and PBEsol by 0.27 eV), and by 0.7 at most. In a change of those from one species or surface to another it missed by 0.29 eV, or 23% of the changes' mean size. That met our own marks. It had no case like this one, with such a species on this sort of substrate, so these values' errors may be larger. On the molecules by which we chose the PAW files, r²SCAN's shifts differed on average from those of all-electron PySCF, whose whole core relaxes, by 0.18 eV for Si (7%; 6 molecules; 0.11 eV in the final-state part alone), 0.05 eV for C (1%; 10 molecules; 0.03 eV in the final-state part alone) and 0.03 eV for Pt (2%; 3 molecules; 0.05 eV in the final-state part alone). In tests on Al, Cu or Ru, a line moved by 0.02 eV on average and 0.07 at most with the holes twice as far apart, at the same coverage (6 holes, in PBEsol); by 0.01 eV on average and 0.02 at most with a finer k-mesh (6 holes, in PBEsol); by 0.04 eV on average and 0.14 at most with a cutoff of 600 eV and exact projectors (6 holes, in r²SCAN). At the top of a tall species the holes' distance moved one by 0.11 eV. No thicker slab of a metal was tested. No shift of a surface species from a free molecule was checked against measurements, and such a one also has the error of the face's vacuum level. The lines are for this coverage, and include the field of the species in the other cells. In three PBEsol tests outside metals, a quarter of the coverage moved a line by 0.14 to 0.37 eV, or 14 to 27% of the species' change to the vacuum level. A line also depends on its structure: bonds 0.02 Å shorter moved one molecule's Hf 4f by 0.22 eV.", "doubts_on_the_structure": ["The program warned of the electronic state or energy of the lowest product (unconfirmed nonmagnetic state)."], "substrate": {"about": "Its own lines are of a hole in a supercell of 64 atoms of the bulk crystal, at the slab's calculated lattice. The scales' crystals have lattices of their own, so even a pure metal's line can differ a little from the one that sets its scale.", "binding_energy_eV": {"Pt 4f7/2": {"r²SCAN": 71.06, "RPBE": 71.06, "PBEsol": 71.06}}, "clean_face's_work_function_eV": {"r²SCAN": 5.79, "RPBE": 5.53, "PBEsol": 5.84}, "work_function_with_the_species_in_r²SCAN_eV": 5.17}, "lines": [{"line": "Si 2p3/2", "atom": "Si1", "which_is": "Si in C3H9Si, bonded to 3 C, and to Pt of the surface", "atoms_like_it_with_itself": 1, "bond_lengths_ang": {"C": [1.87, 1.87, 1.88], "surface Pt": [2.35]}, "height_over_the_clean_face's_outermost_heavy_atom_ang": 2.5, "binding_energy_eV": {"r²SCAN": 98.99, "RPBE": 99.06, "PBEsol": 99.05}, "shifts": [{"from": "free SiHMe3's Si bonded to H and 3 C", "eV": {"r²SCAN": -1.19, "RPBE": -1.32, "PBEsol": -1.11}, "initial-state_part_in_r²SCAN_eV": 1.36, "final-state_part_in_r²SCAN_eV": -2.55}], "in_r²SCAN": {"bader_charge_without_and_with_the_hole_e": [2.64, 1.54], "species'_gain_of_bader_electrons_with_the_hole": 1.0, "correction_for_the_hole's_images_already_included_eV": -0.05}}, {"line": "C 1s", "atom": "C2", "which_is": "C in C3H9Si, bonded to 3 H and Si", "atoms_like_it_with_itself": 3, "bond_lengths_ang": {"H": [1.09, 1.09, 1.1], "Si": [1.87]}, "height_over_the_clean_face's_outermost_heavy_atom_ang": 3.2, "binding_energy_eV": {"r²SCAN": 282.88, "RPBE": 282.98, "PBEsol": 282.89}, "shifts": [{"from": "free SiHMe3's C bonded to 3 H and Si", "eV": {"r²SCAN": -1.26, "RPBE": -1.39, "PBEsol": -1.26}, "initial-state_part_in_r²SCAN_eV": 0.84, "final-state_part_in_r²SCAN_eV": -2.1}], "in_r²SCAN": {"bader_charge_without_and_with_the_hole_e": [-0.74, -1.4], "species'_gain_of_bader_electrons_with_the_hole": 0.38, "correction_for_the_hole's_images_already_included_eV": -0.11}}, {"line": "Pt 4f7/2", "atom": "Pt3", "which_is": "surface Pt bonded to 9 Pt, and to Si of the species", "atoms_like_it_with_itself": 1, "bond_lengths_ang": {"Pt": "2.76 to 2.92", "species Si": [2.35]}, "height_over_the_clean_face's_outermost_heavy_atom_ang": 0.2, "binding_energy_eV": {"r²SCAN": 71.39, "RPBE": 71.32, "PBEsol": 71.27}, "shifts": [{"from": "the substrate's own line", "eV": {"r²SCAN": 0.33, "RPBE": 0.26, "PBEsol": 0.21}, "initial-state_part_in_r²SCAN_eV": -0.17, "final-state_part_in_r²SCAN_eV": 0.5}], "in_r²SCAN": {"bader_charge_without_and_with_the_hole_e": [-0.52, -0.4], "correction_for_the_hole's_images_already_included_eV": 0.0}}, {"line": "Pt 4f7/2", "atom": "Pt4", "which_is": "surface Pt bonded to H and 9 Pt", "atoms_like_it_with_itself": 3, "bond_lengths_ang": {"H": [1.86], "Pt": "2.75 to 2.85"}, "height_over_the_clean_face's_outermost_heavy_atom_ang": 0.0, "binding_energy_eV": {"r²SCAN": 70.87, "RPBE": 70.84, "PBEsol": 70.84}, "shifts": [{"from": "the substrate's own line", "eV": {"r²SCAN": -0.19, "RPBE": -0.22, "PBEsol": -0.22}, "initial-state_part_in_r²SCAN_eV": -0.4, "final-state_part_in_r²SCAN_eV": 0.21}], "in_r²SCAN": {"bader_charge_without_and_with_the_hole_e": [-0.03, 0.04], "correction_for_the_hole's_images_already_included_eV": 0.0}}], "agreement_of_the_functionals": {"shifts_whose_sign_they_agree_on": 4, "shifts_whose_sign_they_disagree_on": 0, "their_mean_span": "0.13 eV, or 17% of the shifts' mean size"}, "clean_face's_top_atoms'_binding_energies_in_r²SCAN_eV": ["Pt bonded to 9 Pt, 0.0 Å deep: 70.72", "Pt bonded to 12 Pt, 2.3 Å deep: 71.01"], "structure": {"about": "In Å, with z along the outward normal. The atoms with lines are numbered, and the rest of the species and the slab's nearest atoms follow.", "cell_ang": [[11.102, 0.0, 0.0], [-5.551, 9.615, 0.0], [0.0, 0.0, 22.0]], "atoms": ["Si1 0.00 0.00 0.00", "C2 1.50 -0.90 0.67", "Pt3 0.09 0.05 -2.35", "Pt4 1.48 2.49 -2.50", "H 1.54 -1.94 0.32", "H 1.44 -0.92 1.76", "H 2.44 -0.41 0.38", "C -1.54 -0.89 0.60", "H -1.53 -0.90 1.70", "H -1.58 -1.93 0.25", "H -2.46 -0.39 0.27", "C -0.02 1.75 0.67", "H 0.87 2.31 0.39", "H -0.90 2.31 0.32", "H -0.07 1.70 1.77", "H 2.92 1.68 -1.66", "Pt -1.27 2.48 -2.54", "Pt 0.12 4.88 -2.55", "Pt -1.26 -2.34 -2.54", "Pt -2.66 0.08 -2.54", "Pt 0.14 3.27 -4.82", "Pt 1.51 -2.34 -2.54", "Pt 1.50 0.86 -4.78", "Pt 2.90 4.90 -2.55", "Pt 2.90 0.03 -2.50", "Pt 2.90 3.27 -4.81", "Pt 4.33 2.50 -2.50", "Pt 0.13 -1.51 -4.80", "Pt -1.24 0.86 -4.80"]}, "run_times": ["the ground state of a slab in VASP, in PBEsol and then RPBE and then r²SCAN (78 atoms): 1,709 s on 16 vCPUs (AMD EPYC).", "a core hole of a slab in VASP, in PBEsol and then RPBE and then r²SCAN, 4 runs (78 atoms): 1,457 to 2,173 s each on 16 vCPUs (Intel Xeon)."]}